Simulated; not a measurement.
{"material": "amorphous SiO₂/largely crystalline HfO₂ with an oxide layer of 50% Al and 50% Mg", "family": "dipole layers between amorphous silica and largely crystalline hafnia", "design": {"dopant": "Al", "codopant": "Mg", "share": 50}, "added_cations_1e14_per_cm2": {"Al": 3.63, "Mg": 3.63}, "method": "Learned potentials made this structure. NEP89 quenched the two films, and PET-MAD relaxed them, and then, with every mass set to 25 u, melted the middle of the stack at 5000 K, held it at 3200 K for 4.5 ps, cooled it to 1400 K in 9 ps and then to 100 K, and relaxed it. r²SCAN at 500 eV (PAW, Γ point, dipole correction) then relaxed it for up to 12 steps, towards 0.12 eV/Å. Atoms tagged 0 stayed where the potentials put them, and those tagged 2 moved as one body. The undoped stacks' and crystalline oxides' values were calculated beforehand in the DFT code, with the same PAW files. A threshold shift is the vacuum step of a blank, which is the same stack with a layer of HfO₂, less this stack's.", "check_against_measurements": "This method missed its check: for six elements, differences between mean shifts were 0.32 V off, where 0.25 was allowed and predicting no change gives 0.44. That supports a large change's direction, and not its size. The other quantities are unchecked. Measured with Al alone, in other stacks: +40 mV for each 10¹⁴/cm² (Suarez-Segovia et al., IEEE Electron Device Letters), and +0.12 V for 0.56 nm of its oxide (Zheng et al., IEEE Transactions on Electron Devices, 2022).", "limits": "There is no silicon channel, gate metal or fixed charge, and the layer was put at the interface by hand. The potentials have no explicit long-range electrostatics. PET-MAD's energies favour large dipoles more than r²SCAN's do, so it probably exaggerates differences between layers. The slab's free faces can set its gap. The melt's height is fixed by an assumed volume for each oxide, which the added thickness mostly repeats.", "note": "This is one small glass. Its step scatters from glass to glass by 0.6 to 1.2 V, depending on the layer, so only the mean of many is a prediction. A state's shares are as the DFT code divides it among the atoms, and another division would give other shares.", "zero_of_the_shifts": "The blank only adds HfO₂ to HfO₂, which should shift nothing, yet its vacuum step lies 0.26 ± 0.05 V from that of the stack with no layer, for an unknown cause. So the zero of these shifts is unsure by about that much, and those from the blank were mostly more negative than the measured ones.", "threshold_shift_of_all_cells_V": {"mean": -0.264, "standard_error": 0.083, "cells": 128, "mean_from_the_stack_with_no_layer": 0.0}, "r2SCAN": {"vacuum_step_hafnia_less_silica_eV": -0.489, "slab_gap_eV": 4.212, "highest_filled_state_shares": {"O": 0.95, "Si": 0.01, "Hf": 0.02, "Al": 0.02, "Mg": 0.0}, "lowest_empty_state_shares": {"O": 0.54, "Si": 0.06, "Hf": 0.31, "Al": 0.02, "Mg": 0.07}, "threshold_shift_V": -1.1, "largest_force_left_eV_per_angstrom": 0.091, "dopants": {"Al": {"effective_coordination_number": 3.96, "oxygen_bond_angstrom": 1.784, "share_of_its_oxygens_on_Si": 0.25, "share_of_its_oxygens_on_Hf": 0.75}, "Mg": {"effective_coordination_number": 3.82, "oxygen_bond_angstrom": 1.972, "share_of_its_oxygens_on_Si": 0.4, "share_of_its_oxygens_on_Hf": 0.6}}, "Si_O_Si_bridges": 44, "oxygens_on_one_Si": 8, "O_O_bonds": 0}, "structure_from_the_learned_potentials": {"cell_angstrom": [10.5, 10.5, 28.0], "elements": "O Si O O Si O O O O O O O Si Si O O Si Si O O Si O O O O O O Si Si O Si Si O Si Si Si O Si O O O Si Si O O O O O Si Si O O Si Si O O O O O O Si O O O O Si O O O O Si O O O O Hf O O Hf O O O O O O O Hf O O O O O O Hf O O O O Hf O O O Hf Hf O O Hf Hf O O O O O O O O Hf O Hf O Hf Hf O Hf O Hf O Hf O Hf Hf O Hf O O Hf O Hf Hf O O Hf O Hf O Al O O O O Mg O Mg Al Mg O O Al Mg O Al O", "tags": "111010100010011100000100100111111011000101011111000100100001010010110010122222112211112221212122112212111122211111121222122221212111212122211211111111111111111111", "positions_angstrom": [[2.757, 5.483, 10.407], [1.09, 7.784, 11.775], [10.49, 1.364, 10.344], [10.174, 3.996, 5.21], [4.815, 2.324, 11.057], [6.128, 1.006, 5.688], [5.856, 1.466, 10.241], [4.032, 7.667, 8.311], [0.287, 7.834, 7.526], [8.171, 8.088, 7.875], [4.464, 3.62, 10.201], [9.475, 1.37, 5.601], [5.433, 10.312, 6.582], [3.089, 4.146, 9.506], [9.69, 9.175, 9.835], [0.062, 6.615, 12.051], [9.619, 8.668, 8.276], [2.504, 10.096, 6.844], [2.319, 4.42, 5.588], [2.261, 8.677, 6.042], [0.765, 8.012, 5.981], [6.956, 6.832, 9.971], [1.303, 0.606, 6.471], [10.314, 9.224, 5.37], [5.571, 10.398, 12.524], [5.412, 8.695, 6.264], [7.575, 3.194, 5.512], [3.459, 6.059, 11.764], [4.043, 10.324, 11.921], [6.576, 5.148, 12.154], [6.416, 6.666, 11.49], [9.299, 0.265, 10.217], [10.068, 4.017, 9.803], [4.936, 7.294, 7.007], [5.518, 4.307, 13.008], [0.492, 2.926, 10.582], [6.409, 2.52, 7.814], [6.594, 1.3, 8.875], [6.242, 6.45, 7.454], [1.923, 3.07, 9.785], [8.523, 5.543, 8.434], [9.844, 10.149, 13.059], [10.264, 0.127, 6.255], [8.102, 0.954, 9.388], [0.509, 3.334, 12.136], [0.512, 9.164, 12.471], [3.497, 3.412, 16.888], [3.617, 1.356, 11.43], [9.132, 2.937, 5.918], [0.816, 5.0, 5.842], [6.099, 10.469, 8.065], [1.89, 8.043, 10.325], [6.217, 2.586, 6.189], [9.75, 4.507, 8.308], [2.47, 7.09, 12.675], [9.269, 3.171, 7.522], [0.504, 5.069, 7.44], [4.152, 6.164, 6.13], [0.719, 6.55, 5.278], [4.059, 9.389, 10.558], [3.755, 4.588, 6.361], [4.784, 6.866, 11.378], [2.544, 9.824, 8.436], [3.454, 4.271, 7.925], [7.12, 7.625, 12.488], [7.463, 6.754, 8.447], [5.625, 2.752, 12.44], [10.362, 3.995, 14.882], [3.888, 0.28, 6.441], [4.923, 3.544, 5.862], [3.156, 8.663, 9.412], [9.679, 10.195, 7.718], [3.217, 0.655, 17.017], [2.883, 2.443, 20.77], [0.157, 2.435, 20.965], [4.287, 7.685, 21.26], [2.915, 0.686, 22.721], [8.167, 0.687, 22.722], [0.117, 7.386, 17.142], [4.42, 1.375, 15.033], [0.151, 5.932, 20.969], [8.161, 4.186, 22.736], [2.104, 2.375, 14.345], [2.837, 8.712, 15.312], [9.456, 7.631, 19.007], [3.774, 4.211, 19.153], [9.534, 4.182, 21.26], [2.911, 4.184, 22.731], [0.476, 0.68, 22.78], [9.03, 2.384, 17.117], [2.874, 5.929, 20.773], [0.835, 0.27, 15.864], [8.124, 5.929, 20.775], [8.065, 5.871, 18.734], [8.134, 2.445, 20.775], [0.158, 9.43, 20.961], [8.759, 9.416, 14.054], [4.017, 7.731, 19.218], [1.625, 2.434, 22.353], [8.164, 7.683, 22.726], [1.767, 8.013, 18.066], [5.722, 7.689, 22.79], [2.868, 2.247, 18.52], [8.016, 9.236, 18.628], [6.892, 0.348, 18.282], [9.405, 4.243, 19.051], [4.287, 4.186, 21.26], [6.876, 2.438, 22.357], [5.404, 9.434, 20.968], [0.54, 7.096, 15.161], [9.21, 0.616, 19.141], [9.336, 9.465, 16.979], [7.086, 8.364, 16.665], [1.169, 5.588, 17.639], [4.668, 6.173, 17.364], [0.472, 7.683, 22.785], [5.35, 0.644, 16.821], [5.727, 0.686, 22.783], [9.539, 7.681, 21.257], [5.72, 4.186, 22.789], [3.056, 9.569, 18.577], [4.293, 0.688, 21.256], [2.912, 7.682, 22.728], [6.871, 5.935, 22.36], [5.408, 2.438, 20.967], [7.654, 2.325, 18.595], [5.4, 5.937, 20.974], [0.044, 0.862, 17.542], [2.881, 9.433, 20.772], [2.99, 6.089, 18.574], [10.25, 4.12, 17.043], [10.275, 1.082, 13.557], [1.624, 9.43, 22.352], [2.769, 5.547, 14.979], [8.133, 9.433, 20.773], [3.44, 3.708, 15.002], [0.47, 4.181, 22.786], [9.544, 0.682, 21.255], [6.874, 9.434, 22.354], [4.188, 0.778, 19.198], [1.044, 2.711, 17.698], [1.62, 5.93, 22.357], [6.86, 4.34, 18.648], [2.625, 0.195, 14.991], [1.524, 0.482, 18.845], [5.574, 7.72, 17.62], [5.478, 4.076, 14.586], [8.771, 10.447, 11.768], [3.958, 4.787, 12.683], [5.945, 2.431, 17.456], [5.191, 4.235, 17.654], [9.129, 5.894, 16.959], [10.373, 5.731, 13.791], [0.47, 2.667, 13.769], [5.907, 1.277, 13.888], [4.742, 9.246, 17.4], [6.793, 7.526, 18.931], [2.297, 7.204, 14.704], [7.229, 9.433, 12.583], [6.834, 0.308, 15.361], [8.004, 9.509, 15.671], [2.989, 10.055, 13.068]]}, "structure_after_r2SCAN": {"cell_angstrom": [10.5, 10.5, 28.0], "elements": "O Si O O Si O O O O O O O Si Si O O Si Si O O Si O O O O O O Si Si O Si Si O Si Si Si O Si O O O Si Si O O O O O Si Si O O Si Si O O O O O O Si O O O O Si O O O O Si O O O O Hf O O Hf O O O O O O O Hf O O O O O O Hf O O O O Hf O O O Hf Hf O O Hf Hf O O O O O O O O Hf O Hf O Hf Hf O Hf O Hf O Hf O Hf Hf O Hf O O Hf O Hf Hf O O Hf O Hf O Al O O O O Mg O Mg Al Mg O O Al Mg O Al O", "tags": "111010100010011100000100100111111011000101011111000100100001010010110010122222112211112221212122112212111122211111121222122221212111212122211211111111111111111111", "positions_angstrom": [[2.755, 5.426, 10.386], [1.164, 7.736, 11.715], [10.508, 1.343, 10.276], [10.174, 3.996, 5.21], [4.826, 2.3, 11.043], [6.128, 1.006, 5.688], [5.84, 1.432, 10.218], [4.032, 7.667, 8.311], [0.287, 7.834, 7.526], [8.171, 8.088, 7.875], [4.47, 3.577, 10.167], [9.475, 1.37, 5.601], [5.433, 10.312, 6.582], [3.095, 4.101, 9.484], [9.706, 9.166, 9.824], [0.123, 6.575, 11.948], [9.619, 8.668, 8.276], [2.504, 10.096, 6.844], [2.319, 4.42, 5.588], [2.261, 8.677, 6.042], [0.765, 8.012, 5.981], [6.996, 6.902, 9.968], [1.303, 0.606, 6.471], [10.314, 9.224, 5.37], [5.688, 10.354, 12.396], [5.412, 8.695, 6.264], [7.575, 3.194, 5.512], [3.514, 5.989, 11.71], [4.16, 10.266, 11.826], [6.656, 5.1, 12.012], [6.444, 6.648, 11.465], [9.308, 0.258, 10.187], [10.092, 4.006, 9.79], [4.936, 7.294, 7.007], [5.637, 4.281, 12.926], [0.53, 2.888, 10.511], [6.409, 2.52, 7.814], [6.594, 1.3, 8.875], [6.242, 6.45, 7.454], [1.942, 3.004, 9.688], [8.523, 5.543, 8.434], [9.948, 10.091, 12.97], [10.264, 0.127, 6.255], [8.103, 0.956, 9.379], [0.625, 3.293, 12.054], [0.618, 9.142, 12.358], [3.717, 3.248, 16.679], [3.653, 1.317, 11.446], [9.132, 2.937, 5.918], [0.816, 5.0, 5.842], [6.099, 10.469, 8.065], [1.958, 8.007, 10.28], [6.217, 2.586, 6.189], [9.75, 4.507, 8.308], [2.527, 7.003, 12.615], [9.269, 3.171, 7.522], [0.504, 5.069, 7.44], [4.152, 6.164, 6.13], [0.719, 6.55, 5.278], [4.164, 9.382, 10.446], [3.755, 4.588, 6.361], [4.817, 6.814, 11.311], [2.544, 9.824, 8.436], [3.454, 4.271, 7.925], [7.09, 7.563, 12.537], [7.463, 6.754, 8.447], [5.709, 2.725, 12.372], [10.53, 3.904, 14.73], [3.888, 0.28, 6.441], [4.923, 3.544, 5.862], [3.187, 8.661, 9.381], [9.679, 10.195, 7.718], [3.412, 0.516, 16.802], [3.13, 2.303, 20.508], [0.404, 2.295, 20.703], [4.534, 7.545, 20.998], [3.162, 0.546, 22.459], [8.414, 0.547, 22.459], [0.304, 7.262, 16.971], [4.587, 1.289, 14.829], [0.398, 5.792, 20.707], [8.408, 4.046, 22.474], [2.246, 2.24, 14.185], [3.035, 8.579, 15.182], [9.655, 7.497, 18.776], [4.017, 4.074, 18.902], [9.781, 4.042, 20.998], [3.158, 4.044, 22.468], [0.724, 0.54, 22.518], [9.252, 2.248, 16.873], [3.122, 5.789, 20.511], [1.012, 0.106, 15.636], [8.372, 5.789, 20.513], [8.234, 5.739, 18.492], [8.381, 2.305, 20.512], [0.405, 9.29, 20.699], [8.938, 9.253, 13.931], [4.264, 7.579, 18.946], [1.872, 2.294, 22.09], [8.411, 7.543, 22.464], [1.982, 7.876, 17.839], [5.97, 7.549, 22.528], [3.066, 2.11, 18.309], [8.198, 9.096, 18.41], [7.101, 0.223, 18.055], [9.609, 4.103, 18.81], [4.534, 4.046, 20.998], [7.123, 2.298, 22.095], [5.651, 9.294, 20.706], [0.7, 7.007, 14.986], [9.425, 0.488, 18.894], [9.528, 9.331, 16.78], [7.292, 8.19, 16.493], [1.369, 5.462, 17.45], [4.891, 6.024, 17.104], [0.72, 7.543, 22.523], [5.538, 0.53, 16.623], [5.974, 0.546, 22.52], [9.786, 7.541, 20.995], [5.967, 4.046, 22.527], [3.264, 9.416, 18.326], [4.54, 0.548, 20.994], [3.159, 7.542, 22.465], [7.118, 5.795, 22.098], [5.655, 2.298, 20.705], [7.889, 2.194, 18.346], [5.648, 5.797, 20.712], [0.253, 0.732, 17.319], [3.129, 9.293, 20.51], [3.221, 5.933, 18.324], [10.461, 3.998, 16.858], [10.332, 1.039, 13.458], [1.871, 9.29, 22.09], [2.878, 5.407, 14.849], [8.381, 9.293, 20.511], [3.584, 3.574, 14.819], [0.717, 4.041, 22.524], [9.791, 0.542, 20.993], [7.121, 9.294, 22.092], [4.436, 0.655, 18.926], [1.265, 2.573, 17.454], [1.867, 5.79, 22.094], [7.061, 4.194, 18.434], [2.809, 0.048, 14.826], [1.741, 0.345, 18.61], [5.756, 7.579, 17.428], [5.637, 4.076, 14.5], [8.814, 10.424, 11.737], [4.058, 4.714, 12.597], [6.244, 2.317, 17.131], [5.435, 4.092, 17.351], [9.326, 5.762, 16.745], [10.531, 5.633, 13.662], [0.613, 2.573, 13.656], [6.101, 1.22, 13.741], [4.964, 9.117, 17.167], [6.983, 7.386, 18.744], [2.453, 7.082, 14.593], [7.324, 9.362, 12.6], [6.994, 0.115, 15.132], [8.177, 9.345, 15.515], [3.104, 9.864, 12.922]]}, "run_times": ["melt and quench of 2 cells with the learned potential PET-MAD, 64 runs (162 atoms): 2,383 to 5,736 s each on 4 vCPUs (AMD EPYC, Intel Xeon).", "r²SCAN relaxation, 128 runs (162 atoms): 90 to 1,083 s each on 16 vCPUs (AMD EPYC, Intel Xeon).", "HSE06 single point, 4 runs (162 atoms): 473 to 665 s each on 16 vCPUs (AMD EPYC, Intel Xeon)."]}